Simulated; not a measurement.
{"formula": "FeVAsO6", "space_group": "P4_2nm", "property": "electric field gradients and quadrupole couplings", "method": {"name": "r²SCAN+U (U = 2.5 eV on Fe and 1 eV on V)", "program": "dft", "known_error": "In our tests on 74 crystals, none a known magnet or with a U, 83 quadrupole couplings lay typically 10% from the measured ones, but small ones can be far off, and in four salts with nearly degenerate d orbitals Fe's Mössbauer splittings were mostly 1.6 to 3 times too large."}, "notes": ["The gradients are for atoms at rest. Vzz is the tensor's principal value of largest size. A coupling is the size of eQVzz/h, for the isotope's tabulated quadrupole moment Q (Stone, IAEA, INDC(NDS)-0833, 2021). A site's number counts its element's sites in the structure's order.", "The gradients are those of the magnetic state, whose order, uneven filling of the orbitals or slight distortion can give a site a gradient or an asymmetry that the structure's symmetry forbids. Where it makes a site's atoms differ, the largest is given. An NQR line leaves out the hyperfine field of that order, which would split it.", "The remaining notes are on the crystal's structure and ground state.", "In our tests on oxides, the gap in r²SCAN with a U missed measured ones by 0.5 eV on average, and was about as often too wide as too narrow.", "r²SCAN+U can choose the wrong magnetic order, or give one to a crystal that really has none."], "caution": "Some of these results are doubtful; see the notes after them.", "values": {"sites": {"Fe": {"Vzz_1e21_V_per_m2": -1.81, "asymmetry": 0.94}, "V": {"Vzz_1e21_V_per_m2": 8.91, "asymmetry": 0.18, "isotope": "51V", "quadrupole_coupling_size_MHz": 11.2, "highest_NQR_line_MHz": 2.39}, "As": {"Vzz_1e21_V_per_m2": 1.13, "asymmetry": 0.09, "Vzz_axis": "at right angles to c", "isotope": "75As", "quadrupole_coupling_size_MHz": 8.51, "highest_NQR_line_MHz": 4.26}, "O1": {"Vzz_1e21_V_per_m2": 8.62, "asymmetry": 0.74, "isotope": "17O", "quadrupole_coupling_size_MHz": 5.34, "highest_NQR_line_MHz": 1.47}, "O2": {"Vzz_1e21_V_per_m2": 9.58, "asymmetry": 0.92, "isotope": "17O", "quadrupole_coupling_size_MHz": 5.93, "highest_NQR_line_MHz": 1.59}, "O3": {"Vzz_1e21_V_per_m2": 10.8, "asymmetry": 0.65, "isotope": "17O", "quadrupole_coupling_size_MHz": 6.67, "highest_NQR_line_MHz": 1.87}}}, "structure": {"cell": {"a": 4.467, "c": 8.793}, "sites": [["Fe", "2a", 0, 0, 0], ["V", "2a", 0, 0, 0.3298], ["As", "2a", 0, 0, 0.6626], ["O", "4c", 0.1858, 0.1858, 0.5016], ["O", "4c", 0.1973, 0.1973, 0.817], ["O", "4c", 0.2103, 0.2103, 0.1657]], "relaxed_in": "r²SCAN+U (U = 2.5 eV on Fe and 1 eV on V)", "starting_structure": "a guess, made by putting other elements into another crystal's structure, and relaxing or resizing it with learned potentials"}, "ground_state": {"method": "r²SCAN+U", "program": "dft", "energy_above_hull_meV_per_atom": 4, "magnetic_order": "antiferromagnetic"}, "notes_on_the_results": {"notes": ["Among the atoms of As, Vzz lies along 2 different directions.", "By Löwdin's projections, As's p orbital along the axis of Vzz holds 0.65 electrons, and the two across it 0.66 each on average. These counts move charge from anions to cations, so they compare only between sites with like neighbours, and to about 0.03 electron. In our tests an imbalance of under 0.2 electron followed the gradient poorly.", "Where the asymmetry is near 1, Vzz's sign and axis say little.", "The remaining notes are on the crystal's structure and ground state.", "The electrons with a U may settle in several states, and this is the lowest that a search found in this cell."]}, "run_times": {"this_property": ["r²SCAN+U single point with electric field gradients (36 atoms, 144 k-points, spin-polarised): 74 s on 16 vCPUs (AMD EPYC).", "r²SCAN+U single point (36 atoms, 144 k-points, spin-polarised): 1.7 min on 16 vCPUs (AMD EPYC).", "Together these used 46 vCPU-minutes."]}}